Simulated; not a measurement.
{"formula": "CrGa2Sb2", "space_group": "Ibam", "property": "electric field gradients and quadrupole couplings", "method": {"name": "r²SCAN", "program": "dft", "known_error": "In our tests on 74 crystals, none a known magnet or with a U, 83 quadrupole couplings lay typically 10% from the measured ones, but small ones can be far off, and in four salts with nearly degenerate d orbitals Fe's Mössbauer splittings were mostly 1.6 to 3 times too large."}, "notes": ["The gradients are for atoms at rest. Vzz is the tensor's principal value of largest size. A coupling is the size of eQVzz/h, for the isotope's tabulated quadrupole moment Q (Stone, IAEA, INDC(NDS)-0833, 2021).", "Spin–orbit coupling is left out, which can move the gradients at and beside Sb. In our tests it moved some heavy elements' by next to nothing, and Bi's in Bi₂Se₃ by over half.", "The gradients are those of the magnetic state, whose order, uneven filling of the orbitals or slight distortion can give a site a gradient or an asymmetry that the structure's symmetry forbids. Where it makes a site's atoms differ, the largest is given. An NQR line leaves out the hyperfine field of that order, which would split it.", "The remaining notes are on the crystal's structure and ground state.", "r²SCAN puts the magnetic metals Cr, Fe and Co too low in energy beside many of their compounds, so one that has been made can seem unstable, most of all where that element is among its competing phases.", "A non-collinear magnetic order, of which none was calculated, may be lower.", "r²SCAN can give a metal moments that are too large, or that the real one lacks, and can choose the wrong order."], "caution": "Some of these results are doubtful; see the notes after them.", "structure": {"cell": {"a": 5.973, "b": 11.81, "c": 5.888}, "sites": [["Cr", "4a", 0, 0, 0.25], ["Ga", "8j", 0.2303, 0.371, 0], ["Sb", "8j", 0.2262, 0.6381, 0]], "relaxed_in": "r²SCAN", "starting_structure": "a calculated one from the Open Quantum Materials Database"}, "values": {"sites": {"Cr": {"Vzz_1e21_V_per_m2": -2.58, "asymmetry": 0.13, "isotope": "53Cr", "quadrupole_coupling_size_MHz": 9.35, "highest_NQR_line_MHz": 4.69}, "Ga": {"Vzz_1e21_V_per_m2": -5.67, "asymmetry": 0.07, "isotope": "69Ga", "quadrupole_coupling_size_MHz": 23.5, "highest_NQR_line_MHz": 11.7}, "Sb": {"Vzz_1e21_V_per_m2": 8.91, "asymmetry": 0.06, "Vzz_axis": "along c (towards a neighbouring Ga)", "isotope": "121Sb", "quadrupole_coupling_size_MHz": 117, "highest_NQR_line_MHz": 35.1}}}, "ground_state": {"method": "r²SCAN", "program": "dft", "energy_above_hull_meV_per_atom": 117, "magnetic_order": "antiferromagnetic"}, "notes_on_the_results": {"notes": ["By Löwdin's projections, Sb's p orbital along the axis of Vzz holds 1.05 electrons, and the two across it 1.12 each on average. These counts move charge from anions to cations, so they compare only between sites with like neighbours, and to about 0.03 electron. In our tests an imbalance of under 0.2 electron followed the gradient poorly.", "At Cr and Ga, a coarser mesh of k-points may change the gradient by up to a quarter, or by 0.04 × 10²¹ V/m² where it is small."]}, "run_times": {"this_property": ["r²SCAN single point with electric field gradients, 2 runs (20 atoms, spin-polarised): 58 s (216 k-points) and 2.7 min (448 k-points) on 16 vCPUs.", "r²SCAN single point (20 atoms, 288 k-points, spin-polarised): 98 s on 16 vCPUs (AMD EPYC).", "Together these used 85 vCPU-minutes."]}}